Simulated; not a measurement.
{"formula": "La2Ir3Sb4", "space_group": "Pnma", "property": "Mössbauer parameters", "of": {"nucleus": "193Ir"}, "method": {"name": "r²SCAN", "program": "dft", "known_error": "These runs use's own PAW data, which differ from the ground state's."}, "notes": ["Spin–orbit coupling is left out, which can move the gradients at and beside Ir and Sb. In our tests it moved some heavy elements' by next to nothing, and Bi's in Bi₂Se₃ by over half."], "caution": "Some of these results are doubtful; see the notes after them.", "values": {"sites": {"Ir1": {"isomer_shift_mm_per_s": -0.86, "quadrupole_splitting_mm_per_s": -0.3, "Vzz_1e21_V_per_m2": -1.75, "asymmetry": 0.8, "Vzz_axis": "at 46° to its shortest bond (to Sb)"}, "Ir2": {"isomer_shift_mm_per_s": 0.0, "quadrupole_splitting_mm_per_s": -1.0, "Vzz_1e21_V_per_m2": -6.47, "asymmetry": 0.12, "Vzz_axis": "at 18° to its shortest bond (to Sb)"}, "Ir3": {"isomer_shift_mm_per_s": -0.47, "quadrupole_splitting_mm_per_s": 1.36, "Vzz_1e21_V_per_m2": 8.78, "asymmetry": 0.19, "Vzz_axis": "at 89° to its shortest bond (to Sb)"}}, "mean_isomer_shift_mm_per_s": -0.44}, "structure": {"cell": {"a": 16.373, "b": 4.622, "c": 11.043}, "sites": [["La", "4c", 0.005, 0.25, 0.2483], ["La", "4c", 0.2497, 0.25, 0.0868], ["Ir", "4c", 0.0565, 0.25, 0.9657], ["Ir", "4c", 0.0916, 0.25, 0.5562], ["Ir", "4c", 0.3193, 0.25, 0.7773], ["Sb", "4c", 0.1517, 0.25, 0.7746], ["Sb", "4c", 0.2066, 0.25, 0.3846], ["Sb", "4c", 0.3963, 0.25, 0.5624], ["Sb", "4c", 0.4319, 0.25, 0.9493]], "relaxed_in": "r²SCAN", "starting_structure": "a calculated one from the Materials Project"}, "ground_state": {"method": "r²SCAN", "program": "dft", "energy_above_hull_meV_per_atom": 0, "magnetic_order": "none"}, "notes_on_the_results": {"notes": ["The parameters are for atoms at rest. Velocities are for the γ ray of 73 keV. The splitting has the sign of eQVzz, for the ground level's tabulated quadrupole moment Q of +751 mb (Stone, IAEA, INDC(NDS)-0833, 2021). A site's number counts its element's sites in the structure's order.", "At Ir1, a coarser mesh of k-points changes the quadrupole splitting by 0.02 mm/s.", "By Löwdin's projections in the DFT code, Ir1's d orbitals hold 8.20 electrons, and dxy + dx²−y² − (dxz + dyz)/2 − dz² is −0.11, with z along the axis of Vzz; Ir2's d orbitals hold 8.22 electrons, and dxy + dx²−y² − (dxz + dyz)/2 − dz² is −0.08, with z along the axis of Vzz; Ir3's d orbitals hold 8.22 electrons, and dxy + dx²−y² − (dxz + dyz)/2 − dz² is +0.09, with z along the axis of Vzz. These counts move charge from anions to cations, so they compare only between sites with like neighbours, and to about 0.03 electron. A positive imbalance makes Vzz more positive, but uneven p orbitals, which aren't counted, often outweigh it.", "The isomer shift is against Ir metal, from the density at the nucleus by a straight line that is fitted to the measured shifts of 7 sites. So few sites make the known error itself unsure, and five of them are complex ions, which we calculated in salts of our own choice."]}, "run_times": {"this_property": ["r²SCAN single point with electric field gradients (36 atoms, 144 k-points): 2.5 min on 16 vCPUs (Intel Xeon).", "r²SCAN single point with electric field gradients on a coarser k-mesh as a check (36 atoms, 60 k-points): 57 s on 4 vCPUs (AMD EPYC).", "r²SCAN single point (36 atoms, 165 k-points): 1.9 min on 16 vCPUs (AMD EPYC).", "Together these used 75 vCPU-minutes."]}}